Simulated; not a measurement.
{"formula": "SrBi2O4", "space_group": "C2/m", "property": "point defect", "of": {"defect": "interstitial Sr"}, "method": {"name": "r²SCAN+rVV10 supercell at one k-point, searched from several starting structures in PBEsol, corrected for its size, and set against HSE06's band edges", "program": "VASP 6.6.1, with our DFT code for the band edges and the permittivity, and pydefect 0.10.1 for the correction", "known_error": "This sort of defect wasn't checked systematically, but donors' levels deeper than 0.1 eV were 0.4 eV from measured ones on average, and anion vacancies' 0.6 eV; formation energies were 0.5 eV off for Schottky and Frenkel pairs, nearly all in halides, and a like calculation of neutral oxygen vacancies was 0.8 eV off."}, "notes": ["Charges from +2 to 0 were calculated, in a supercell of 56 atoms whose images lie 10.5 Å apart. There, at one mean-value k-point, away from Γ, VASP relaxed 22 defect structures with PBEsol, and then, with r²SCAN+rVV10, the best at each charge that the defect held. A relaxation stops, often at its first step in the second functional, once it is predicted to gain under 4 meV more in the first or 8 meV in the second, and that gain is counted. One that runs out of steps may have up to 50 meV left. The size correction (after Kumagai and Oba) uses a static permittivity of 9 to 26 by axis.", "Only its likeliest places were calculated, so a lower one may have been missed. Only the nearest neighbours are listed, so longer bonds may be left out.", "The remaining notes are on the crystal's structure and ground state.", "Without spin–orbit coupling, a wide gap in r²SCAN+rVV10 of an oxide of Bi is typically within about 10% of the measured edge of absorption.", "With spin–orbit coupling a gap in r²SCAN+rVV10 is usually too narrow, so it needn't be nearer the real one than the gap without."], "caution": "Some of these results are doubtful; see the notes after them.", "structure": {"cell": {"a": 19.22, "b": 4.328, "c": 5.991, "beta": 93.55}, "sites": [["Sr", "4i", 0.2349, 0, 0.2605], ["Bi", "4i", 0.101, 0, 0.8121], ["Bi", "4i", 0.4248, 0, 0.7258], ["O", "4i", 0.0914, 0, 0.1713], ["O", "4i", 0.2056, 0, 0.8501], ["O", "4i", 0.3267, 0, 0.5764], ["O", "4i", 0.4057, 0, 0.0739]], "relaxed_in": "r²SCAN+rVV10", "starting_structure": "a calculated one from the Materials Project"}, "values": {"stable_charges": null, "transition_levels": null, "formation_energy_with_fermi_level_at_valence_band_top_eV": null, "formation_energy_with_fermi_level_in_mid_gap_eV": null}, "ground_state": {"method": "r²SCAN+rVV10", "program": "our DFT code", "energy_above_hull_meV_per_atom": 0, "magnetic_order": "none"}, "notes_on_the_results": {"notes": ["The band edges are HSE06's, by our DFT code, 3.7 eV apart. Aligned by the mean electrostatic potential, HSE06's valence-band top lies 0.52 eV below r²SCAN+rVV10's, and its conduction-band bottom 0.18 eV above r²SCAN+rVV10's, whose gap is 3.03 eV with the supercell's settings. These values leave out spin–orbit coupling, which narrows the ground state's gap by 0.17 eV. Unless it is said below, a deep level stays put while those edges move, so its depth changes by that edge's shift.", "The defect's levels aren't settled, since at a charge of +2 and 0 the whole cell rearranged. Started from the same rearrangement, the perfect supercell gains nothing that matters in PBEsol, so the rearrangement is the defect's own, and reaches too far for this cell.", "The study goes on without counting those runs of the defect, so none of the numbers below is settled. As the Fermi level rises through the gap, the defect's charge goes from +2 to +1, then 0. (+2/+1) is shallow: no deeper state of its electron was found, and a hydrogen-like model with a calculated band mass of 0.46 free-electron masses binds it by roughly 0.14 eV. (+1/0) isn't settled: at a charge of 0, a state that holds its electron may be missing. It isn't known whether the defect can turn negative.", "At a charge of +2, it has 6 O at 2.32 to 2.63 Å, and one Sr atom has moved 1.1 Å away from it.", "Formation energy, not settled: 2.45 eV with the Fermi level in mid-gap (−1.28 eV at the valence-band top and 6.01 eV or less at the conduction-band bottom), under the conditions of growth that favour the defect most, with a chemical potential, counted from the element at 0 K, of −3.90 eV for Sr, in equilibrium with elemental Bi and solid Sr₂Bi₂O₅ from the Materials Project. Under the conditions that favour it least, it costs 1.60 eV more. Where the energy is below zero, the defect would form until it had moved the Fermi level.", "At a charge of +2 and 0 at least one starting structure didn't settle, or rearranged the whole cell, and is left out.", "These further numbers aren't settled. States at a charge of +2 and 0 aren't counted, since the whole cell rearranged. If they are counted, then by r²SCAN+rVV10's own states, at +2 and 0, (+2/0) lies 0.89 eV below the conduction-band bottom. The formation energy in mid-gap is then 2.27 eV, under the conditions of growth that favour the defect most."]}, "run_times": {"this_property": ["Our DFT code, r²SCAN single point, 2 runs (14 atoms): 7 s (36 k-points) and 18 s (160 k-points) on 4 vCPUs (AMD EPYC).", "Our DFT code, r²SCAN single point with band energies (14 atoms, 36 k-points, bands at 94 k-points): 7 s on 16 vCPUs (AMD EPYC).", "Our DFT code, r²SCAN single point with band energies, 3 runs (14 atoms): from 8 s (100 k-points, bands at 4 k-points) to 13 s (36 k-points, bands at 32 k-points) on 4 vCPUs (AMD EPYC), summing to 32 s.", "Our DFT code, HSE06 single point with band energies (14 atoms, 25 k-points, bands at 9 k-points): 52 s on 16 vCPUs (AMD EPYC).", "Our DFT code, r²SCAN DFPT Γ-point phonons, permittivity and Born charges with their ground state (14 atoms, 36 k-points, further k-points of its own for the field's response): 56 s on 4 vCPUs (AMD EPYC 9R45).", "pydefect, finite-size charge corrections, 15 runs: 2 to 3 s each on 4 vCPUs, summing to 31 s.", "Its runs, timed or not, include those on the perfect crystal, and any on an element, but not those behind its hull of competing phases."]}}